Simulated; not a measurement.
{"formula": "Ti3Sn2O10", "space_group": "Cmm2", "property": "Mössbauer parameters", "of": {"nucleus": "119Sn"}, "method": {"name": "r²SCAN", "program": "dft", "known_error": "In our tests its isomer shifts missed 27 measured ones by 0.12 mm/s on average, and its splittings were typically a quarter off, and too large for tin(II)."}, "notes": ["The parameters are for atoms at rest. Velocities are for the γ ray of 23.87 keV. The splitting has the sign of eQVzz, for the excited level's tabulated quadrupole moment Q of −132 mb (Stone, IAEA, INDC(NDS)-0833, 2021). A site's number counts its element's sites in the structure's order.", "The isomer shift is against CaSnO₃ or SnO₂, from the density at the nucleus by a straight line that is fitted to the measured shifts of 27 sites. How well it ranks similar crystals hasn't been tested.", "Spin–orbit coupling is left out, which can move the gradients at and beside Sn. In our tests it moved some heavy elements' by next to nothing, and Bi's in Bi₂Se₃ by over half.", "The remaining notes are on the crystal's structure and ground state.", "The gap in r²SCAN is typically 20 to 30% too narrow, by our tests."], "values": {"sites": {"Sn1": {"isomer_shift_mm_per_s": 0.06, "quadrupole_splitting_mm_per_s": -0.51, "Vzz_1e21_V_per_m2": 6.12, "asymmetry": 0.03, "Vzz_axis": "along b"}, "Sn2": {"isomer_shift_mm_per_s": 0.07, "quadrupole_splitting_mm_per_s": 0.38, "Vzz_1e21_V_per_m2": -4.59, "asymmetry": 0.05, "Vzz_axis": "along c"}, "Sn3": {"isomer_shift_mm_per_s": 0.06, "quadrupole_splitting_mm_per_s": 0.37, "Vzz_1e21_V_per_m2": -4.47, "asymmetry": 0.12, "Vzz_axis": "along c"}, "Sn4": {"isomer_shift_mm_per_s": 0.05, "quadrupole_splitting_mm_per_s": -0.55, "Vzz_1e21_V_per_m2": 6.49, "asymmetry": 0.35, "Vzz_axis": "along a"}}, "mean_isomer_shift_mm_per_s": 0.06}, "structure": {"cell": {"a": 6.591, "b": 6.597, "c": 15.296}, "sites": [["Ti", "2a", 0, 0, 0], ["Ti", "2a", 0, 0, 0.192], ["Ti", "2a", 0, 0, 0.3916], ["Ti", "2a", 0, 0, 0.591], ["Ti", "2b", 0, 0.5, 0.0917], ["Ti", "2b", 0, 0.5, 0.6894], ["Sn", "2a", 0, 0, 0.791], ["Sn", "2b", 0, 0.5, 0.2893], ["Sn", "2b", 0, 0.5, 0.4926], ["Sn", "2b", 0, 0.5, 0.8946], ["O", "4d", 0.297, 0, 0.3909], ["O", "4d", 0.2999, 0, 0.1869], ["O", "4d", 0.2999, 0, 0.5951], ["O", "4d", 0.3011, 0, 0.9993], ["O", "4d", 0.3088, 0, 0.7879], ["O", "4e", 0, 0.1876, 0.2906], ["O", "4e", 0, 0.1877, 0.4907], ["O", "4e", 0, 0.1913, 0.8978], ["O", "4e", 0, 0.1941, 0.0935], ["O", "4e", 0, 0.1994, 0.6858]], "relaxed_in": "r²SCAN", "starting_structure": "a calculated one from the Materials Project"}, "ground_state": {"method": "r²SCAN", "program": "dft", "energy_above_hull_meV_per_atom": 36, "magnetic_order": "none"}, "notes_on_the_results": {"notes": ["By Löwdin's projections, Sn1's valence shell holds 0.80 s and 1.44 p electrons, of which the p orbital along the axis of Vzz holds 0.46 electrons, and the two across it 0.49 each on average; Sn2's valence shell holds 0.80 s and 1.45 p electrons, of which the p orbital along the axis of Vzz holds 0.49 electrons, and the two across it 0.48 each on average; Sn4's valence shell holds 0.80 s and 1.44 p electrons, of which the p orbital along the axis of Vzz holds 0.46 electrons, and the two across it 0.49 each on average. These counts move charge from anions to cations, so they compare only between sites with like neighbours, and to about 0.03 electron. In our tests an imbalance of under 0.2 electron followed the gradient poorly. In a few test crystals an s electron was worth about +3.6 mm/s of shift, and a p electron −0.4."]}, "run_times": {"this_property": ["r²SCAN single point with electric field gradients (30 atoms, 120 k-points): 15 s on 16 vCPUs (AMD EPYC).", "r²SCAN single point (30 atoms, 120 k-points): 24 s on 16 vCPUs (AMD EPYC).", "Together these used 10 vCPU-minutes."]}}